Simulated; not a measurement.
{"formula": "Ag2CuI3", "space_group": "Cmc2_1", "property": "electric field gradients and quadrupole couplings", "method": {"name": "r²SCAN+rVV10", "program": "dft", "known_error": "In our tests on 74 crystals, 83 quadrupole couplings of various elements lay typically 10% from the measured ones, and within 25% four times in five, though small ones can be far off."}, "notes": ["The gradients are for atoms at rest. Vzz is the tensor's principal value of largest size. A coupling is the size of eQVzz/h, for the isotope's tabulated quadrupole moment Q (Stone, IAEA, INDC(NDS)-0833, 2021). A site's number counts its element's sites in the structure's order.", "Spin–orbit coupling is left out, which can move the gradients at and beside I. In our tests it moved some heavy elements' by next to nothing, and Bi's in Bi₂Se₃ by over half.", "The remaining notes are on the crystal's structure and ground state.", "r²SCAN binds monovalent Cu in halides too weakly against divalent Cu and the metal, by 0.3 to 0.5 eV for each Cu atom in our tests against measurement. So it makes the real CuCl, CuBr and CuI unstable, and halides with less Cu too stable.", "r²SCAN+rVV10 puts Cu's and Ag's filled d levels too high, so such a compound's gap is typically 1 to 2 eV too narrow, and can close.", "With spin–orbit coupling a gap in r²SCAN+rVV10 is usually too narrow, so it needn't be nearer the real one than the gap without."], "caution": "Some of these results are doubtful; see the notes after them.", "values": {"sites": {"Ag": {"Vzz_1e21_V_per_m2": -0.4, "asymmetry": 0.76}, "Cu": {"Vzz_1e21_V_per_m2": -0.162, "asymmetry": 0.98, "isotope": "63Cu", "quadrupole_coupling_size_MHz": 0.863, "highest_NQR_line_MHz": 0.496}, "I1": {"Vzz_1e21_V_per_m2": -4.87, "asymmetry": 0.91, "isotope": "127I", "quadrupole_coupling_size_MHz": 81.0, "highest_NQR_line_MHz": 21.7}, "I2": {"Vzz_1e21_V_per_m2": 2.87, "asymmetry": 0.03, "isotope": "127I", "quadrupole_coupling_size_MHz": 47.7, "highest_NQR_line_MHz": 14.3}}}, "structure": {"cell": {"a": 13.406, "b": 7.762, "c": 7.313}, "sites": [["Ag", "8b", 0.1619, 0.1708, 0], ["Cu", "4a", 0, 0.341, 0.4971], ["I", "4a", 0, 0.3551, 0.8515], ["I", "8b", 0.1569, 0.1767, 0.3857]], "relaxed_in": "r²SCAN+rVV10", "starting_structure": "a calculated one from the Alexandria database"}, "ground_state": {"method": "r²SCAN+rVV10", "program": "dft", "energy_above_hull_meV_per_atom": 25, "magnetic_order": "none"}, "notes_on_the_results": {"notes": ["By Löwdin's projections, Cu's d orbitals hold 9.92 electrons, and dxy + dx²−y² − (dxz + dyz)/2 − dz² is 0.00, with z along the axis of Vzz. These counts move charge from anions to cations, so they compare only between sites with like neighbours, and to about 0.03 electron. A positive imbalance makes Vzz more positive, but uneven p orbitals, which aren't counted, often outweigh it.", "Where the asymmetry is near 1, Vzz's sign and axis say little."]}, "run_times": {"this_property": ["r²SCAN+rVV10 single point with electric field gradients (12 atoms, 5×5×5 k-mesh): 75 s on 4 vCPUs (Intel Xeon).", "r²SCAN+rVV10 single point (12 atoms, 5×5×5 k-mesh): 2.4 min on 4 vCPUs (Intel Xeon).", "Together these used 15 vCPU-minutes."]}}